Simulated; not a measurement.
{"formula": "Rb3Nb(O2)4", "space_group": "I-42m", "property": "electric field gradients and quadrupole couplings", "method": {"name": "r²SCAN", "program": "dft", "known_error": "In our tests on 74 crystals, 83 quadrupole couplings of various elements lay typically 10% from the measured ones, and within 25% four times in five, though small ones can be far off."}, "notes": ["The gradients are for atoms at rest. Vzz is the tensor's principal value of largest size. A coupling is the size of eQVzz/h, for the isotope's tabulated quadrupole moment Q (Stone, IAEA, INDC(NDS)-0833, 2021). A site's number counts its element's sites in the structure's order.", "The remaining notes are on the crystal's structure and ground state.", "In a wide-gap oxide of Ti, V, Nb, Ta, Mo or W, the gap in r²SCAN is typically 0 to 15% below the measured edge of absorption, by our tests."], "values": {"sites": {"Rb1": {"Vzz_1e21_V_per_m2": 1.23, "asymmetry": 0.0, "isotope": "87Rb", "quadrupole_coupling_size_MHz": 3.99, "highest_NQR_line_MHz": 1.99}, "Rb2": {"Vzz_1e21_V_per_m2": 7.56, "asymmetry": 0.0, "isotope": "87Rb", "quadrupole_coupling_size_MHz": 24.4, "highest_NQR_line_MHz": 12.2}, "Nb": {"Vzz_1e21_V_per_m2": -13.3, "asymmetry": 0.0, "Vzz_axis": "along c", "isotope": "93Nb", "quadrupole_coupling_size_MHz": 103, "highest_NQR_line_MHz": 17.2}, "O1": {"Vzz_1e21_V_per_m2": 27.4, "asymmetry": 0.4, "isotope": "17O", "quadrupole_coupling_size_MHz": 17.0, "highest_NQR_line_MHz": 4.94}, "O2": {"Vzz_1e21_V_per_m2": 29.2, "asymmetry": 0.29, "isotope": "17O", "quadrupole_coupling_size_MHz": 18.1, "highest_NQR_line_MHz": 5.34}}}, "structure": {"cell": {"a": 7.1, "c": 7.961}, "sites": [["Rb", "2a", 0, 0, 0], ["Rb", "4d", 0, 0.5, 0.25], ["Nb", "2b", 0, 0, 0.5], ["O", "8i", 0.1353, 0.1353, 0.3149], ["O", "8i", 0.2045, 0.2045, 0.4795]], "relaxed_in": "r²SCAN", "starting_structure": "a calculated one from the Materials Project"}, "ground_state": {"method": "r²SCAN", "program": "dft", "energy_above_hull_meV_per_atom": 79, "magnetic_order": "none"}, "notes_on_the_results": {"notes": ["By Löwdin's projections, Nb's d orbitals hold 3.04 electrons, and dxy + dx²−y² − (dxz + dyz)/2 − dz² is −0.26, with z along the axis of Vzz. These counts move charge from anions to cations, so they compare only between sites with like neighbours, and to about 0.03 electron. A positive imbalance makes Vzz more positive, but uneven p orbitals, which aren't counted, often outweigh it."]}, "run_times": {"this_property": ["r²SCAN single point with electric field gradients (12 atoms, 192 k-points): 8 s on 4 vCPUs (AMD EPYC).", "r²SCAN single point (12 atoms, 192 k-points): 12 s on 4 vCPUs (AMD EPYC).", "Together these used 80 vCPU-seconds."]}}